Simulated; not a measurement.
{"formula": "LaFeZn11", "space_group": "C2/m", "property": "magnetic ground state among collinear orders", "method": {"name": "r²SCAN", "program": "dft", "known_error": "On metals of V to Ni other than oxides and halides in our tests, it told rightly whether a magnet has a net moment or is an antiferromagnet in 82 of 96, made strong magnets' net moments 14% too large on average, and gave moments to 13 of 22 that have no magnetic order. Its competing phases and elements may have used any of our builds. Put on one zero, their energies agreed within 0.13 meV per atom in nine of ten, but about one magnetic run in fifty ended in another state."}, "notes": ["The moments are spins alone, and a site's is that within a sphere whose radius is about 0.4 of its atom's shortest bond.", "r²SCAN puts the magnetic metals Cr, Fe and Co too low in energy beside many of their compounds, so one that has been made can seem unstable, most of all where that element is among its competing phases.", "Plain r²SCAN's moments in the antiferromagnetic metals that we tested were about right where the measured ones are large, but 1 to 2 μB too high where those are about 2 μB or less. Plain r²SCAN also gives moments, small or large, to many metals that have no magnetic order."], "caution": "Some of these results are doubtful; see the notes after them.", "structure": {"cell": {"a": 5.032, "b": 12.685, "c": 6.808, "beta": 111.11}, "sites": [["La", "2a", 0, 0, 0], ["Fe", "2d", 0, 0.5, 0.5], ["Zn", "2c", 0, 0, 0.5], ["Zn", "4e", 0.25, 0.25, 0], ["Zn", "8j", 0.1093, 0.3868, 0.2305], ["Zn", "8j", 0.1909, 0.1763, 0.3589]], "relaxed_in": "r²SCAN", "starting_structure": "a calculated one from the Alexandria database"}, "values": {"magnetic_order": "antiferromagnetic", "kind_of_order_is_decided_in_this_method": true, "net_moment_μB_per_formula_unit": 0.0, "site_moments_μB": {"Fe": [2.73, -2.73]}, "list_of_orders": [{"order": "the ground state's order (spins opposed in none of the Fe–Fe pairs at 5.04 Å, none at 6.80 Å, all at 6.83 Å and none at 6.85 Å)", "energy_meV_per_magnetic_atom": -17.7}, {"order": "parallel spins", "energy_meV_per_magnetic_atom": 0}, {"order": "spins opposed in all of the Fe–Fe pairs at 5.04 Å, all at 6.80 Å, half at 6.83 Å and none at 6.85 Å", "energy_meV_per_magnetic_atom": 5.8}, {"order": "spins opposed in none of the Fe–Fe pairs at 5.04 Å, all at 6.80 Å, all at 6.83 Å and all at 6.85 Å", "energy_meV_per_magnetic_atom": 12.7}]}, "ground_state": {"method": "r²SCAN", "program": "dft", "energy_above_hull_meV_per_atom": 74}, "notes_on_the_results": {"notes": ["By their coarse meshes of k-points, the list's energies can be several meV off.", "Spins are parallel out to 6.81 Å, and opposed in all of the Fe–Fe pairs at 6.82 Å and in none at 6.86 Å. The spins form alternating (010) layers, 6.3 Å apart.", "This is the lowest state found from seven collinear starts. The list's distances and energies, per Fe, are from rougher runs with fewer k-points, on the structure relaxed from parallel spins. With the two compared states relaxed and with the full k-points, this state lies 14.2 meV per Fe below parallel spins. The list leaves out further states, from +35 up."]}}